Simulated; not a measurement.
{"formula": "KPbBr3", "space_group": "Cmcm", "property": "relaxed structure and formation energy", "method": {"name": "r²SCAN+rVV10", "program": "dft", "known_error": "On compounds with a large volume per atom in our tests, it missed measured formation enthalpies by 0.06 eV per atom and volumes by 1.7% on average. Its competing phases and elements may have used any of our builds. Put on one zero, their energies agreed within 0.13 meV per atom in nine of ten, but about one magnetic run in fifty ended in another state."}, "notes": ["A learned potential took the relaxation's first steps, and DFT finished it. No distortion of lower symmetry was looked for, except any that an order of spins or orbitals brings, so the crystal may be unstable against one.", "The values with spin–orbit coupling rest on a further run, with no atom moved. All the others leave it out. In our tests on four compounds of Pb, formation energies lay 0.12 eV per atom below measured enthalpies on average without the coupling, and 0.03 below with it.", "The hull is built from a list of measured and predicted phases of these elements, in the same method. Most of those were relaxed by a learned potential and then loosely by DFT, which in a few left the potential's cell as it was.", "Without spin–orbit coupling, which lowers free atoms of Tl, Pb, Bi and Po, the cohesive energy is too high.", "A label such as Br1 counts that element's sites, in the structure's order.", "The formation energy is relative to bcc K, fcc Pb and solid Br₂.", "Without spin–orbit coupling, the gap in r²SCAN+rVV10 of a halide of Tl or Pb is typically about 10% too narrow.", "With spin–orbit coupling a gap in r²SCAN+rVV10 is usually too narrow, so it needn't be nearer the real one than the gap without."], "structure": {"cell": {"a": 4.353, "b": 14.136, "c": 11.014}, "sites": [["K", "4c", 0, 0.2489, 0.25], ["Pb", "4a", 0, 0, 0], ["Br", "4c", 0, 0.9188, 0.25], ["Br", "8f", 0, 0.3571, 0.5596]], "relaxed_in": "r²SCAN+rVV10", "before_relaxation": {"source": "a calculated one, made by putting other elements into a structure from the Materials Project or the Crystallography Open Database and relaxing it with the learned potential PET-OMat", "space_group": "Cmcm", "cell": {"a": 4.464, "b": 14.7, "c": 11.19}, "sites": [["K", "4c", 0, 0.2522, 0.25], ["Pb", "4a", 0, 0, 0], ["Br", "4c", 0, 0.9182, 0.25], ["Br", "8f", 0, 0.3629, 0.5598]]}}, "values": {"formation_energy_eV_per_atom": -1.433, "energy_above_hull_meV_per_atom": 10, "cohesive_energy_eV_per_atom": 3.13, "band_gap_eV": 3.2, "gap_is_direct": false, "least_direct_gap_eV": 3.27, "density_g_per_cm3": 4.76, "volume_Å3_per_atom": 33.88, "magnetic_order": "none", "formation_energy_with_spin_orbit_eV_per_atom": -1.375, "band_gap_with_spin_orbit_eV": 2.43, "least_direct_gap_with_spin_orbit_eV": 2.49, "dimensions_of_bonding": 3, "is_polar": false, "nearest_neighbours_Å": {"Pb–Br": 2.98, "K–Br": 3.24}, "neighbours": {"K": "8 Br (2 at 3.24, 4 at 3.37 and 2 at 3.74 Å)", "Pb": "6 Br (2 at 2.98 and 4 at 3.04 Å) [PbBr₆ octahedron, angles 87 to 93°]", "Br1": "2 Pb at 2.98 Å and 2 K at 3.24 Å", "Br2": "2 Pb at 3.04 Å (91° apart) and 3 K (2 at 3.37 and 1 at 3.74 Å)"}, "lowest_mixture_of_other_formulas": [{"formula": "KPb2Br5", "space_group": "P2_1/c", "share_of_atoms": 0.8, "formation_energy_eV_per_atom": -1.308, "structure_is_from": "the Materials Project"}, {"formula": "KBr", "space_group": "Fm-3m", "share_of_atoms": 0.2, "formation_energy_eV_per_atom": -1.979, "structure_is_from": "the Materials Project"}], "energy_above_that_mixture_meV_per_atom": 10}, "notes_on_the_results": {"notes": ["Through its 6 Br, Pb shares edges with 2 Pb, and corners with 2 Pb (Pb–Br–Pb 135°). That count leaves out K.", "Another structure of this formula, one built by analogy in space group Pnma, lies 7 meV per atom below the crystal. That structure has a formation energy of −1.440 eV per atom and 32.4 Å³ per atom, and is listed with 20 atoms in its primitive cell. On its own mesh of k-points, that structure's gap is 3.7 eV in r²SCAN+rVV10.", "The relaxed crystal is itself among the listed phases, one built by analogy with a form of RbPbBr₃.", "No moments survive from a start with parallel spins.", "The band gap is indirect, from a point near k = (0.25, 0, 0) to the zone-boundary point k = (0, 1, 0). The least direct gap lies at the zone-boundary point k = (0, 1, 0). Here k is in the reciprocal axes of the conventional cell."]}, "run_times": {"relaxation_and_ground_state": ["The learned potential PET-MAD, first guess at the structure, which DFT may not use (10 atoms): 13 s on 4 vCPUs (AMD EPYC).", "r²SCAN+rVV10 single point, 3 runs (10 atoms): from 7 s (108 k-points) to 14 s (24 k-points) on 4 vCPUs (Intel Xeon), summing to 32 s.", "r²SCAN+rVV10 relaxation (10 atoms, 24 k-points, 6 steps): 23 s on 4 vCPUs (Intel Xeon Platinum 8259CL).", "r²SCAN+rVV10 single point with band energies (10 atoms, 24 k-points, bands at 54 k-points): 5 s on 16 vCPUs (AMD EPYC).", "r²SCAN+rVV10 single point with band energies, 2 runs (10 atoms, 24 k-points): 4 s (bands at 7 k-points) and 7 s (bands at 17 k-points) on 4 vCPUs (AMD EPYC 9R45).", "r²SCAN+rVV10+SOC single point with band energies (10 atoms, 24 k-points, bands at 10 k-points): 15 s on 4 vCPUs (Intel Xeon 6975P-C).", "r²SCAN+rVV10+SOC single point with band energies (10 atoms, 24 k-points, with a search for the band edges over many further k-points): 7 s on 16 vCPUs (AMD EPYC).", "Together these used 9.5 vCPU-minutes."]}}